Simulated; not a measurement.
{"formula": "Ba2Y2O5", "space_group": "C2/m", "property": "point defect", "of": {"defect": "interstitial Y"}, "method": {"name": "DD-RSH-CAM supercell at one k-point, with the atoms held where r²SCAN left them after a search in PBEsol, and corrected for its size", "program": "VASP 6.6.1, with our DFT code for the band gap and the permittivities, and pydefect 0.10.1 for the correction", "known_error": "This sort of defect wasn't checked systematically, but donors' levels deeper than 0.1 eV were 0.4 eV from measured ones on average, and anion vacancies' 0.2 eV."}, "notes": ["Charges from +3 to +1 were calculated, in a supercell of 72 atoms whose images lie 11.1 Å apart. There, at one mean-value k-point, away from Γ, VASP relaxed six defect structures with PBEsol, and then, with r²SCAN, the best at each charge that the defect held. A relaxation stops, often at its first step in the second functional, once it is predicted to gain under 4 meV more in the first or 8 meV in the second, and that gain is counted. One that runs out of steps may have up to 50 meV left. The size correction (after Kumagai and Oba) uses a static permittivity of 13.9 to 19.9 by axis.", "Each charge's spin was chosen at a k-point that splits degenerate levels, and in PBEsol unless another came close there, so a higher one may be the true one. Only its likeliest places were calculated, so a lower one may have been missed. Only the nearest neighbours are listed, so longer bonds may be left out.", "In our tests on nine oxides of Zn, Cd or main-group metals, DD-RSH-CAM's gap was always wider than the measured one, by 0.7 eV on average. So this gap may be too wide, and levels may lie nearer one edge or both than is given.", "The remaining notes are on the crystal's structure and ground state.", "The gap in r²SCAN is typically 20 to 30% too narrow, by our tests."], "caution": "Some of these results are doubtful; see the notes after them.", "structure": {"cell": {"a": 12.346, "b": 4.299, "c": 7.082, "beta": 123.71}, "sites": [["Ba", "4i", 0.3702, 0, 0.0214], ["Y", "4i", 0.1125, 0, 0.4132], ["O", "2a", 0, 0, 0], ["O", "4i", 0.1133, 0, 0.7265], ["O", "4i", 0.3442, 0, 0.6188]], "relaxed_in": "r²SCAN", "starting_structure": "a calculated one from the Alexandria database"}, "values": {"host_band_gap_eV": 5.71, "stable_charges": null, "transition_levels": [{"charges": "+3/+2", "above_valence_band_eV": 5.1, "below_conduction_band_eV": 0.62}, {"charges": "+2/+1", "above_valence_band_eV": null, "below_conduction_band_eV": null}, {"charges": "+1/0", "above_valence_band_eV": null, "below_conduction_band_eV": null}]}, "ground_state": {"method": "r²SCAN", "program": "our DFT code", "energy_above_hull_meV_per_atom": 56, "magnetic_order": "none"}, "notes_on_the_results": {"notes": ["VASP then ran DD-RSH-CAM on two of the defect's structures and on the perfect cell, with the atoms held. Those are the states that were stable in r²SCAN or might become so, and the hybrid hasn't tested any other charge. The valence-band top is the perfect cell's highest level, moved by r²SCAN's step from its k-point to the true top, and the gap of 5.7 eV is DD-RSH-CAM's by our DFT code. DD-RSH-CAM's share of exact exchange falls from 100% at short range to 26% at long range, which is the inverse of the crystal's electronic permittivity, and is half way between at 0.4 Å.", "As the Fermi level rises through the gap, the defect's charge seems to go from +3 to +2, then +1, then 0. (+3/+2) lies 5.10 eV above the valence-band top and 0.62 eV below the conduction-band bottom. (+2/+1) isn't settled: at a charge of +1, a further electron may well be held like the one before it, but this method can't show by how much. (+1/0) isn't settled: at a charge of +1, a further electron may well be held like the one before it, but this method can't show by how much. It isn't known whether the defect can turn negative.", "Counting from the valence-band top, the study from r²SCAN's energies, in HSE06's gap of 4.3 eV, has (+3/+2) at 3.77 eV; (+2/+1) not settled; (+1/0) not settled. That puts (+3/+2) 0.58 eV below HSE06's conduction-band bottom. That study's energy at a charge of +2 isn't plain r²SCAN's, whose self-interaction tends to spread a carrier. The trapped electron's energy is taken from its orbital, as calculated in the same structure without that carrier. Not all of that study's levels are settled.", "At a charge of +3, it has 6 O at 2.28 Å. At a charge of +2, with one unpaired electron and 41% of the atoms' spin on one Y, it has 6 O at 2.31 to 2.36 Å.", "With self-interaction taken out, the study in r²SCAN traps an electron 0.58 eV from the conduction-band bottom, at a charge of +2. Methods can differ by half an eV or more on such a carrier, even on one structure.", "The remaining notes are on the crystal's structure and ground state.", "Another structure of this formula, one built by analogy in space group Pbam, lies 5 meV per atom below the crystal."]}, "run_times": {"this_property": ["Our DFT code, r²SCAN DFPT permittivity and Born charges with their ground state (9 atoms, 72 k-points, further k-points of its own for the field's response): 11 s on 16 vCPUs (AMD EPYC).", "Our DFT code, RPA@r²SCAN dielectric matrix at one q-point with its ground state (9 atoms, 4 k-points, 652 empty bands, 150 eV screening cutoff): 9 s on 16 vCPUs (AMD EPYC).", "Our DFT code, DD-RSH-CAM single point (9 atoms, 36 k-points): 30 s on 16 vCPUs (AMD EPYC).", "Our DFT code, DD-RSH-CAM's screened stand-in single point with band energies (9 atoms, 36 k-points, bands at 3 k-points): 23 s on 16 vCPUs (AMD EPYC).", "Our DFT code, r²SCAN single point (9 atoms, 72 k-points): 7 s on 4 vCPUs (Intel Xeon Platinum 8488C).", "Our DFT code, HSE06 single point with band energies (9 atoms, 36 k-points, bands at 3 k-points): 29 s on 16 vCPUs (AMD EPYC).", "Our DFT code, r²SCAN single point with band energies (9 atoms, 135 k-points, bands at 4 k-points): 6 s on 4 vCPUs (AMD EPYC 9R45).", "Our DFT code, r²SCAN DFPT Γ-point phonons, permittivity and Born charges with their ground state (9 atoms, 72 k-points, further k-points of its own for the field's response): 19 s on 16 vCPUs (AMD EPYC).", "pydefect, finite-size charge corrections, 13 runs: 2 to 3 s each on 4 vCPUs, summing to 28 s.", "Its runs, timed or not, include those on the perfect crystal, and the semilocal search for the defect's structures."]}}